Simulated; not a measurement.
{"formula": "SrAg4In8", "space_group": "I4/mmm", "property": "electric field gradients and quadrupole couplings", "method": {"name": "r²SCAN", "program": "dft", "known_error": "In our tests on 74 crystals, 83 quadrupole couplings of various elements lay typically 10% from the measured ones, and within 25% four times in five, though small ones can be far off."}, "notes": ["The gradients are for atoms at rest. Vzz is the tensor's principal value of largest size. A coupling is the size of eQVzz/h, for the isotope's tabulated quadrupole moment Q (Stone, IAEA, INDC(NDS)-0833, 2021). A site's number counts its element's sites in the structure's order.", "Spin–orbit coupling is left out, which can move the gradients at and beside In. In our tests it moved some heavy elements' by next to nothing, and Bi's in Bi₂Se₃ by over half."], "caution": "Some of these results are doubtful; see the notes after them.", "values": {"sites": {"Sr": {"Vzz_1e21_V_per_m2": 0.36, "asymmetry": 0.0, "isotope": "87Sr", "quadrupole_coupling_size_MHz": 2.63, "highest_NQR_line_MHz": 0.438}, "Ag": {"Vzz_1e21_V_per_m2": -1.44, "asymmetry": 0.12}, "In1": {"Vzz_1e21_V_per_m2": 6.8, "asymmetry": 0.57, "Vzz_axis": "along c", "isotope": "115In", "quadrupole_coupling_size_MHz": 127, "highest_NQR_line_MHz": 20.6}, "In2": {"Vzz_1e21_V_per_m2": 5.88, "asymmetry": 0.15, "Vzz_axis": "at right angles to c", "isotope": "115In", "quadrupole_coupling_size_MHz": 110, "highest_NQR_line_MHz": 18.3}}}, "structure": {"cell": {"a": 10.077, "c": 5.898}, "sites": [["Sr", "2a", 0, 0, 0], ["Ag", "8f", 0.25, 0.25, 0.25], ["In", "8i", 0.3473, 0, 0], ["In", "8j", 0.2826, 0.5, 0]], "relaxed_in": "r²SCAN", "starting_structure": "a calculated one from the Alexandria database"}, "ground_state": {"method": "r²SCAN", "program": "dft", "energy_above_hull_meV_per_atom": 28, "magnetic_order": "none"}, "notes_on_the_results": {"notes": ["By Löwdin's projections, In1's p orbital along the axis of Vzz holds 0.59 electrons, and the two across it 0.74 each on average; In2's p orbital along the axis of Vzz holds 0.63 electrons, and the two across it 0.78 each on average. These counts move charge from anions to cations, so they compare only between sites with like neighbours, and to about 0.03 electron. In our tests an imbalance of under 0.2 electron followed the gradient poorly.", "At Sr and Ag, a coarser mesh of k-points may change the gradient by up to a quarter, or by 0.04 × 10²¹ V/m² where it is small."]}, "run_times": {"this_property": ["r²SCAN single point with electric field gradients (13 atoms, 768 k-points): 15 s on 16 vCPUs (AMD EPYC).", "r²SCAN single point with electric field gradients (13 atoms, 320 k-points): 30 s on 4 vCPUs (AMD EPYC).", "r²SCAN single point (13 atoms, 320 k-points): 29 s on 4 vCPUs (AMD EPYC).", "Together these used 7.9 vCPU-minutes."]}}